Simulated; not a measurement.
{"formula": "SrPd2Sn", "space_group": "Pnma", "property": "plasma frequency and Fermi velocity", "method": {"name": "r²SCAN", "program": "The DFT code and BoltzTraP2 26.3.1", "known_error": "In our tests on 28 metals, its plasma frequencies missed the measured ones by 13% in the median and were mostly too high, most of all in the magnets Fe and FeSn, at 1.7 and 2.6 times the measured."}, "notes": ["BoltzTraP2 interpolated the bands from 686 irreducible k-points. The sums over the Fermi surface are at 300 K, without spin–orbit coupling. The plasma frequency is Drude's, unscreened. All electrons are taken to have one mean free path λ, which isn't calculated. Correlations that make electrons heavier are left out."], "structure": {"cell": {"a": 7.911, "b": 7.113, "c": 6.462}, "sites": [["Sr", "4c", 0.0188, 0.25, 0.1585], ["Pd", "8d", 0.1635, 0.0564, 0.5828], ["Sn", "4c", 0.3656, 0.25, 0.8426]], "relaxed_in": "r²SCAN", "starting_structure": "a calculated one from the Alexandria database"}, "values": {"plasma_frequency_eV": 3.33, "rms_fermi_velocity_1e5_m_per_s": 4.64, "resistivity_times_mean_free_path_1e-16_ohm_m2": 22.1, "lowest_plasma_frequency_eV": 2.7, "highest_plasma_frequency_eV": 4.08, "resistivity_times_mean_free_path_along_best_axis_1e-16_ohm_m2": 15.5, "resistivity_times_mean_free_path_along_worst_axis_1e-16_ohm_m2": 30.3}, "ground_state": {"method": "r²SCAN", "program": "dft", "energy_above_hull_meV_per_atom": 0, "magnetic_order": "none"}, "notes_on_the_results": {"notes": ["The plasma frequency is 4.08 eV along b, 3.06 along a and 2.70 along c, with a root mean square of 3.33. On their own k-mesh, these sums have 0.45 states per eV and atom at the Fermi level.", "The resistivity times λ is 15.5 × 10⁻¹⁶ Ω m² along b, 26.0 along a and 30.3 along c, with a harmonic mean of 22.1."]}, "run_times": {"this_property": ["r²SCAN single point with band energies, 7 runs (16 atoms, 120 k-points): from 16 s (bands at 45 k-points) to 54 s (bands at 686 k-points) on 16 vCPUs (AMD EPYC), summing to 3.8 min.", "BoltzTraP2, band interpolation and Boltzmann transport, 4 runs (16 atoms, 6 bands): from 4 s (45 irreducible k-points) to 6 s (686 irreducible k-points) on 4 vCPUs (AMD EPYC), summing to 19 s.", "Together these used 62 vCPU-minutes."]}}